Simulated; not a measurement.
{"compound": "Pt(C8H8NO)2", "formula": "C16H16N2O2Pt", "g_per_mol": 463.4, "ligands_with_charges_guessed_from_their_bond_lengths": {"C8H8NO": "CC([O-])=Cc1ccccn1, bound by 1 N and 1 O in the start"}, "crystal": "This packing is hypothetical. The start is the measured structure of Pd(C8H8NO)2 (at 298 K, Lisa Brückmann et al., 2012, doi:10.1021/ic201996r; COD 4327863), with its Pd replaced by Pt. A real crystal of the compound, if there is one, may pack or join in another way, which would probably make it less volatile. As it's used here, it's in P2_1/c and is made of molecules, with 2 C16H16N2O2Pt in a primitive cell.", "method": "Plane-wave PAW DFT in VASP 6.6.1, at 520 eV, without spin–orbit coupling. rev-vdW-DF2 relaxed the crystal, with its cell and in its starting symmetry unless a mode at Γ proved clearly unstable, and the free molecule. r²SCAN-D4, r²SCAN+rVV10 and, in all but the dearest crystals, PBE0-D4 are single points on those structures. The compound is taken to stay this crystal and to evaporate whole: melting, other crystal forms, the loss of a ligand and decomposition weren't calculated, so a value doesn't show that it can be sublimed. Each molecule is in a cube that keeps it over 9 Å from its images, with a dipole correction. The crystal's k-mesh is 3×2×2 for its energies, in a primitive cell of 6.0×10.1×11.8 Å. PBE0's exact exchange is cut off at 7 Å in both phases. No larger or smaller molecule was tried in the vapour. Every method shares rev-vdW-DF2's harmonic vibrations. The crystal has no thermal expansion or disorder, which overstates the entropy of sublimation and the pressure. The gas is ideal, with one conformer and any mirror image. Above its melting point the real pressure is the liquid's, which is lower. The vibrations come from finite differences, of 0.007 Å in the gas and 0.007 Å in the crystal, in a cell of 148 atoms at one k-point, with Phonopy and no dipole–dipole correction. Imaginary modes count as real, and none as under 8 cm⁻¹. By our own approximation, each group that can turn has a weak further spring, so that its entropy tends to a free rotor's and doesn't grow without limit.", "known_errors": ["In a check against measurements, rev-vdW-DF2 met our marks for enthalpies and temperatures, but missed our mark for changes between like compounds. They're mostly halides, carbonyls, cyclopentadienyls and β-diketonates, with no amide or alkoxide. Some vibrations, single points and gases' shapes were redone after its first scores.", "On 69 measured crystals the enthalpy's mean error was 13% in rev-vdW-DF2, 13% in r²SCAN-D4, 19% in r²SCAN+rVV10 and 11% in PBE0-D4, with biases of +8%, +3%, +17% and +3%. Part of that is the measurements', as two of one compound differ by 13% on average, in the 39 that have several. In rev-vdW-DF2 the change between 92 like pairs was off by 14 kJ/mol (81% of its mean size), with the right sign in 40 of the 53 changes of 10 kJ/mol or more.", "On 29, the kelvins at which a measured pressure is reached were off by 8%, 12%, 8% and 12%, in that order of methods, and the pressures by a mean 1.0, 1.6, 1.0 and 1.7 powers of ten. For the 16 metal-organics, hypothetical packings included, log10 of the calculated pressure over the measured one averaged +1.2, +1.9, +0.1 and +2.4, and 9 M(acac)3's entropies of sublimation were 12 to 20% too high, which r²SCAN+rVV10's high enthalpies offset.", "Hypothetical packings were off by 24% in 25 enthalpies and 15% in 6 temperatures, in rev-vdW-DF2. The worst temperature, ZrBr4's, was off by -44%.", "A second DFT program, our DFT code, repeated 44 early crystals' static energies on the same structures. It differed by a mean 1.5% in r²SCAN+rVV10, but was always lower in rev-vdW-DF2: by 4 to 7% for compounds with carbon, and by up to 18% for halides.", "In small crystals, 680 eV (six tested) or finer grids (five) moved the static energies by 0.6% at most. Another 3 Å on the least vacuum and the mesh's least repeat (eleven) moved them by up to 0.3%, or 2% in SbI3. A larger cell for the vibrations moved six crystals' entropies by up to 1.6%, and their lowest optical modes by up to 7%, but in 39 whose first cell had forces of over 0.04 eV/Å it moved the entropy by up to 6%, and in 17 of those a low mode by 10 to 58%. ", "For a random 30 early molecules of over 35 atoms, a longer search of the gas's shapes, from another seed, gained at most 0.6 kJ/mol (0.3% of the static energy). "], "spin": {"net_unpaired_electrons": "0", "about": "The lowest that was found in r²SCAN, for the molecule in its starting shape. It's held in both phases, with the crystal's molecules parallel.", "others_in_kJ_per_mol_above_it": {"2": 228}}, "sublimation": [{"change": "Pt(C8H8NO)2, crystal → Pt(C8H8NO)2, gas", "static_energy_kJ_per_mol": {"rev-vdW-DF2": 150.4, "r²SCAN-D4": 146.2, "r²SCAN+rVV10": 161.0, "PBE0-D4": 145.4, "range": "15.6 kJ/mol, 10% of their mean size"}, "enthalpy_at_298_K_kJ_per_mol": {"rev-vdW-DF2": 146.6, "r²SCAN-D4": 142.4, "r²SCAN+rVV10": 157.2, "PBE0-D4": 141.6, "range": "15.6 kJ/mol, 11% of their mean size"}, "entropy_at_298_K_and_1_bar_J_per_mol_K": 247, "zero_point_change_kJ_per_mol": -3.0}], "vapour_pressure_over_the_crystal": {"°C": [25, 175, 225, 275], "log10_Pa": {"r²SCAN-D4": [-7.0, 1.3, 2.9, 4.2], "r²SCAN+rVV10": [-9.6, -0.5, 1.3, 2.8], "PBE0-D4": [-6.9, 1.3, 3.0, 4.3]}, "K_at_which_it_is_133_Pa_(1_Torr)": {"rev-vdW-DF2": 488, "r²SCAN-D4": 474, "r²SCAN+rVV10": 524, "PBE0-D4": 471, "range": "53 K, 11% of their mean size"}}, "parts_of_the_first_static_energy_kJ_per_mol": {"parting_the_rigid_molecules_in_rev-vdW-DF2": 154.1, "their_relaxing_in_the_gas_in_rev-vdW-DF2": -3.7, "the_D4_term_of_r²SCAN-D4": 95.4, "the_D4_term_of_PBE0-D4": 168.8}, "in_rev-vdW-DF2": {"mean_bonds_Å": {"relaxed_crystal": {"Pt–O": 2.008, "Pt–N": 2.045}, "gas": {"Pt–O": 2.002, "Pt–N": 2.041}}, "crystal": {"density_g_per_cm3": 2.246, "short_contacts_between_molecules_Å": {"C···H": 2.64, "C···C": 3.3, "H···H": 2.26, "Pt···C": 3.59}, "lowest_optical_modes_at_Γ_cm-1": "27 44 45 55 57 65 70 76 84 98 100 103", "space_group": "P2_1/c", "hall_symbol": "-P 2ybc", "cell_Å_and_degrees": [10.118, 5.978, 13.175, 90.0, 120.692, 90.0], "fractional_sites": "Pt 0.5000 0.5000 0.0000; O 0.6970 0.3328 0.1005; N 0.3803 0.3112 0.0556; C 0.1994 0.0524 0.1167; C 0.1477 0.2614 0.0619; C 0.3417 0.9789 0.1412; C 0.5861 0.0289 0.1505; C 0.2405 0.3830 0.0335; C 0.4359 0.1104 0.1133; C 0.7037 0.1352 0.1462; C 0.8587 0.0255 0.1974; H 0.1301 0.9510 0.1412; H 0.0371 0.3298 0.0423; H 0.3868 0.8184 0.1849; H 0.6110 0.8624 0.1900; H 0.2051 0.5444 0.9892; H 0.8959 0.0304 0.1320; H 0.8548 0.8507 0.2214; H 0.9459 0.1157 0.2766"}, "gas": {"Pt(C8H8NO)2": {"search": "The learned potential OrbMol-v2 relaxed 16 shaken starts, with any groups turned, and no other isomer tried. DFT relaxed the shape that it has in the crystal's start, and the potential's lowest. They ended within 0.3 kJ/mol.", "ligand_atoms_at_bonding_distance": "Pt has 2 N and 2 O", "dipole_D": 0.11, "symmetry_within_0.3_Å": {"symmetry_number": 2, "is_chiral": true}, "lowest_modes_cm-1": "29 33 41 82 87 115 124 127 152 163 200 215", "structure_Å": "Pt -0.059 -0.039 0.049; O 0.173 -1.680 -1.074; O -0.218 1.650 1.112; N -1.558 0.695 -1.124; N 1.426 -0.783 1.235; C -3.585 1.863 -2.671; C 3.512 -1.912 2.733; C -3.327 2.319 -1.371; C 2.762 -2.699 1.848; C -2.844 0.809 -3.156; C 3.180 -0.583 2.872; C -1.173 -0.953 -2.916; C 1.772 1.356 2.410; C -2.318 1.716 -0.648; C 1.746 -2.100 1.130; C -1.833 0.189 -2.374; C 2.108 -0.004 2.142; C -0.298 -1.809 -2.288; C 0.684 2.068 1.962; C 0.206 -3.047 -2.981; C 0.419 3.466 2.454; H -4.363 2.322 -3.284; H 4.335 -2.341 3.308; H -3.892 3.135 -0.922; H 2.961 -3.761 1.708; H -3.028 0.407 -4.153; H 3.722 0.060 3.567; H -1.465 -1.216 -3.933; H 2.424 1.860 3.123; H -2.058 2.053 0.353; H 1.155 -2.660 0.409; H -0.078 -3.940 -2.402; H 1.306 -3.026 -3.030; H -0.199 -3.138 -3.997; H 0.387 4.163 1.601; H -0.566 3.508 2.946; H 1.185 3.801 3.164"}}}, "doubts": ["Some of these results are doubtful; see the notes after them."], "notes_on_the_results": {"doubts": ["One k-point may be too few for the crystal's vibrations (its gap is 1.8 eV, and their cell has forces of up to 0.05 eV/Å), so the entropy and its lowest modes are less sure."]}, "run_times": ["r²SCAN single point on a molecule, to choose its spin, in VASP, 2 runs (37 atoms): 46 to 255 s each on 16 vCPUs (AMD EPYC, Intel Xeon).", "rev-vdW-DF2 relaxation of a crystal and its cell in VASP (74 atoms): 814 s on 16 vCPUs (Intel Xeon).", "rev-vdW-DF2 force constants of a crystal by finite differences in VASP, 2 runs (148 atoms): 2,982 to 3,045 s each on 16 vCPUs (AMD EPYC).", "phonons and free energies from the force constants, in Phonopy (74 atoms): 3 s on 4 vCPUs (Intel Xeon).", "single points on a crystal, up to r²SCAN+rVV10, in VASP (74 atoms): 344 s on 16 vCPUs (AMD EPYC).", "single points on a crystal, up to PBE0, in VASP (74 atoms): 3,755 s on 16 vCPUs (Intel Xeon).", "rev-vdW-DF2 single point on a molecule in its crystal's shape, in VASP (37 atoms): 127 s on 16 vCPUs (AMD EPYC).", "a search of a molecule's shapes, with the learned potential OrbMol-v2 (37 atoms): 41 s on 8 vCPUs (AMD EPYC).", "rev-vdW-DF2 relaxation of a molecule in VASP, 2 runs (37 atoms): 689 to 1,034 s each on 16 vCPUs (AMD EPYC).", "rev-vdW-DF2 force constants of a molecule by finite differences in VASP, 3 runs (37 atoms): 1,984 to 2,421 s each on 16 vCPUs (AMD EPYC, Intel Xeon).", "single points on a molecule, up to r²SCAN+rVV10, in VASP (37 atoms): 500 s on 16 vCPUs (AMD EPYC).", "single points on a molecule, up to PBE0, in VASP (37 atoms): 596 s on 16 vCPUs (AMD EPYC)."]}